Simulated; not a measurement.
{"formula": "KTi2V3O12", "space_group": "R-3c", "property": "electric field gradients and quadrupole couplings", "method": {"name": "r²SCAN", "program": "dft", "known_error": "In our tests on 74 crystals, 83 quadrupole couplings of various elements lay typically 10% from the measured ones, and within 25% four times in five, though small ones can be far off."}, "notes": ["The gradients are for atoms at rest. Vzz is the tensor's principal value of largest size. A coupling is the size of eQVzz/h, for the isotope's tabulated quadrupole moment Q (Stone, IAEA, INDC(NDS)-0833, 2021). A site's number counts its element's sites in the structure's order.", "The remaining notes are on the crystal's structure and ground state.", "In our tests on thirteen oxides of pentavalent V, the gap in r²SCAN was from 13% narrower than the measured one to 30% wider, and more often wider."], "values": {"sites": {"K": {"Vzz_1e21_V_per_m2": -3.69, "asymmetry": 0.0, "isotope": "39K", "quadrupole_coupling_size_MHz": 5.38, "highest_NQR_line_MHz": 2.69}, "Ti": {"Vzz_1e21_V_per_m2": -0.5, "asymmetry": 0.0, "isotope": "49Ti", "quadrupole_coupling_size_MHz": 2.98, "highest_NQR_line_MHz": 0.638}, "V": {"Vzz_1e21_V_per_m2": -0.25, "asymmetry": 0.62, "Vzz_axis": "along c", "isotope": "51V", "quadrupole_coupling_size_MHz": 0.32, "highest_NQR_line_MHz": 0.066}, "O1": {"Vzz_1e21_V_per_m2": 3.25, "asymmetry": 0.1, "isotope": "17O", "quadrupole_coupling_size_MHz": 2.01, "highest_NQR_line_MHz": 0.602}, "O2": {"Vzz_1e21_V_per_m2": 2.83, "asymmetry": 0.1, "isotope": "17O", "quadrupole_coupling_size_MHz": 1.75, "highest_NQR_line_MHz": 0.524}}}, "structure": {"cell": {"a": 8.931, "c": 23.778}, "sites": [["K", "6b", 0, 0, 0], ["Ti", "12c", 0, 0, 0.1456], ["V", "18e", 0.2808, 0, 0.25], ["O", "36f", 0.0299, 0.1872, 0.9039], ["O", "36f", 0.0429, 0.1955, 0.1925]], "relaxed_in": "r²SCAN", "starting_structure": "a guess, made by putting other elements into another crystal's structure, and relaxing or resizing it with learned potentials"}, "ground_state": {"method": "r²SCAN", "program": "dft", "energy_above_hull_meV_per_atom": 0, "magnetic_order": "none"}, "notes_on_the_results": {"notes": ["By Löwdin's projections, V's d orbitals hold 3.24 electrons, and dxy + dx²−y² − (dxz + dyz)/2 − dz² is 0.00, with z along the axis of Vzz. These counts move charge from anions to cations, so they compare only between sites with like neighbours, and to about 0.03 electron. A positive imbalance makes Vzz more positive, but uneven p orbitals, which aren't counted, often outweigh it."]}, "run_times": {"this_property": ["r²SCAN single point with electric field gradients (36 atoms, 108 k-points): 11 s on 16 vCPUs (Intel Xeon).", "r²SCAN single point (36 atoms, 108 k-points): 23 s on 16 vCPUs (Intel Xeon).", "Together these used 9.1 vCPU-minutes."]}}